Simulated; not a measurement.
{"material": "amorphous SiO₂/largely crystalline HfO₂ with an oxide layer of 50% Hg and 50% Ta", "family": "dipole layers between amorphous silica and largely crystalline hafnia", "design": {"dopant": "Hg", "codopant": "Ta", "share": 50}, "added_cations_1e14_per_cm2": {"Hg": 3.63, "Ta": 3.63}, "method": "Learned potentials made this structure. NEP89 quenched the two films, and PET-MAD relaxed them, and then, with every mass set to 25 u, melted the middle of the stack at 5000 K, held it at 3200 K for 4.5 ps, cooled it to 1400 K in 9 ps and then to 100 K, and relaxed it. r²SCAN at 500 eV (PAW, Γ point, dipole correction) then relaxed it for up to 12 steps, towards 0.12 eV/Å. Atoms tagged 0 stayed where the potentials put them, and those tagged 2 moved as one body. The undoped stacks' and crystalline oxides' values were calculated beforehand in the DFT code, with the same PAW files. A threshold shift is the vacuum step of a blank, which is the same stack with a layer of HfO₂, less this stack's.", "check_against_measurements": "This method missed its check: for six elements, differences between mean shifts were 0.32 V off, where 0.25 was allowed and predicting no change gives 0.44. That supports a large change's direction, and not its size. The other quantities are unchecked. No measured shift was compared for Hg.", "limits": "There is no silicon channel, gate metal or fixed charge, and the layer was put at the interface by hand. The potentials have no explicit long-range electrostatics. PET-MAD's energies favour large dipoles more than r²SCAN's do, so it probably exaggerates differences between layers. The slab's free faces can set its gap. The melt's height is fixed by an assumed volume for each oxide, which the added thickness mostly repeats.", "note": "This is one small glass. Its step scatters from glass to glass by 0.6 to 1.2 V, depending on the layer, so only the mean of many is a prediction. A state's shares are as the DFT code divides it among the atoms, and another division would give other shares.", "zero_of_the_shifts": "The blank only adds HfO₂ to HfO₂, which should shift nothing, yet its vacuum step lies 0.26 ± 0.05 V from that of the stack with no layer, for an unknown cause. So the zero of these shifts is unsure by about that much, and those from the blank were mostly more negative than the measured ones.", "left_out_of_the_mean_because": "the gap was under 0.2 eV", "r2SCAN": {"vacuum_step_hafnia_less_silica_eV": -0.83, "slab_gap_eV": 0.009, "highest_filled_state_shares": {"O": 0.83, "Si": 0.03, "Hf": 0.01, "Ta": 0.0, "Hg": 0.13}, "lowest_empty_state_shares": {"O": 0.79, "Si": 0.02, "Hf": 0.01, "Ta": 0.0, "Hg": 0.17}, "threshold_shift_V": -0.796, "largest_force_left_eV_per_angstrom": 0.076, "dopants": {"Hg": {"effective_coordination_number": 2.02, "oxygen_bond_angstrom": 2.148, "share_of_its_oxygens_on_Si": 0.38, "share_of_its_oxygens_on_Hf": 0.62}, "Ta": {"effective_coordination_number": 4.8, "oxygen_bond_angstrom": 1.913, "share_of_its_oxygens_on_Si": 0.39, "share_of_its_oxygens_on_Hf": 0.56}}, "Si_O_Si_bridges": 43, "oxygens_on_one_Si": 11, "O_O_bonds": 0}, "structure_from_the_learned_potentials": {"cell_angstrom": [10.5, 10.5, 30.0], "elements": "O O O Si O Si Si Si O O O O O O Si O Si Si O O O O O O Si O Si O O Si Si Si O Si O O O Si Si O O O O O O O O Si O O O Si O Si O O O O O O Si O Si O Si O Si O Si O Si O O O O O O O Hf O O O O O O Hf Hf Hf O Hf O Hf O O Hf O O O O O O O O O O Hf O O Hf O O O O Hf O Hf Hf O O O O Hf O Hf O O Hf O O O Hf Hf O O Hf Hf Hf Hf O Hf Hf O O Hf O Ta Hg Hg O O O O O O Ta O O O O O O Ta O Hg Hg Ta", "tags": "1010001111111110011110001100010101011111001110111010111000000010011100001121121121221222111112221212112112221122111122222121122111112122222122211111111111111111111111", "positions_angstrom": [[7.377, 8.111, 12.24], [4.009, 0.845, 6.067], [7.675, 1.1, 14.794], [4.506, 9.771, 6.182], [3.148, 3.468, 6.534], [2.521, 4.906, 7.131], [5.668, 6.128, 10.17], [9.066, 2.967, 9.564], [3.856, 7.279, 16.785], [9.748, 6.776, 11.968], [6.543, 2.837, 13.062], [9.671, 10.241, 13.876], [4.021, 6.235, 13.914], [4.467, 6.425, 11.277], [5.424, 2.262, 14.104], [4.399, 2.02, 8.427], [7.486, 9.611, 6.373], [4.056, 3.575, 9.402], [5.418, 4.639, 9.567], [4.307, 2.948, 10.977], [9.047, 2.234, 12.9], [7.993, 0.663, 6.232], [10.472, 0.589, 6.617], [8.596, 8.468, 5.959], [7.526, 9.345, 11.161], [7.11, 6.099, 10.963], [9.773, 7.464, 6.515], [3.448, 8.718, 5.471], [9.188, 4.302, 8.644], [3.344, 2.578, 12.216], [3.411, 1.947, 7.13], [8.142, 6.398, 12.267], [0.634, 7.739, 5.626], [1.283, 3.694, 10.629], [2.069, 1.305, 7.788], [1.173, 1.974, 18.777], [2.004, 6.838, 12.339], [8.517, 0.786, 13.427], [0.73, 6.684, 11.31], [7.861, 2.979, 10.649], [2.666, 6.396, 6.423], [0.243, 10.16, 9.012], [8.815, 8.97, 10.237], [10.446, 2.825, 10.392], [1.147, 3.611, 16.285], [9.349, 5.873, 6.442], [6.22, 9.644, 10.218], [0.599, 10.108, 14.608], [0.801, 7.956, 10.329], [8.902, 1.745, 8.51], [2.377, 3.279, 9.549], [9.834, 4.478, 7.156], [3.069, 0.974, 12.421], [7.907, 3.248, 12.254], [1.919, 3.366, 12.099], [1.863, 9.152, 7.311], [10.144, 7.732, 8.092], [6.03, 9.548, 5.6], [9.42, 3.087, 6.351], [0.948, 4.583, 7.305], [9.185, 1.55, 6.91], [3.348, 5.159, 8.488], [3.615, 6.986, 12.503], [7.209, 9.273, 7.936], [2.166, 7.961, 6.197], [5.626, 2.74, 15.674], [10.193, 8.7, 9.415], [8.161, 6.696, 13.975], [1.078, 0.036, 7.672], [4.611, 9.432, 7.78], [5.838, 8.989, 8.734], [5.655, 7.423, 9.123], [2.84, 0.769, 20.558], [5.824, 4.229, 20.883], [1.657, 4.347, 24.477], [8.558, 2.98, 19.511], [10.385, 9.795, 18.919], [4.096, 0.838, 24.527], [9.636, 1.337, 19.165], [9.074, 4.568, 16.525], [1.692, 2.6, 22.52], [1.104, 7.176, 18.351], [1.656, 0.846, 24.473], [6.909, 7.841, 24.478], [7.919, 0.584, 19.867], [5.534, 4.341, 23.004], [0.286, 4.343, 23.001], [8.202, 6.09, 24.101], [3.315, 1.568, 17.21], [5.358, 6.101, 20.286], [5.837, 1.579, 18.306], [9.572, 7.913, 18.791], [8.46, 7.583, 17.172], [4.099, 4.34, 24.528], [5.534, 0.839, 23.005], [9.347, 0.842, 24.529], [3.276, 9.51, 15.52], [1.694, 9.591, 22.519], [6.29, 4.021, 18.175], [9.35, 4.342, 24.527], [0.634, 7.89, 20.793], [3.869, 2.872, 19.314], [9.665, 2.594, 22.711], [3.766, 4.466, 16.657], [1.606, 9.525, 13.501], [8.2, 9.589, 24.103], [9.67, 9.595, 22.714], [4.417, 2.589, 22.714], [6.758, 9.508, 20.381], [5.549, 0.832, 20.801], [6.944, 6.092, 22.518], [9.668, 6.092, 22.708], [5.532, 7.943, 20.985], [0.466, 5.262, 17.369], [9.46, 5.821, 18.746], [7.651, 5.755, 17.534], [8.199, 2.591, 24.104], [4.419, 9.588, 22.711], [6.945, 9.586, 22.52], [6.908, 4.344, 24.474], [1.658, 7.84, 24.471], [6.727, 2.526, 20.039], [1.695, 6.088, 22.515], [2.148, 8.402, 16.889], [2.621, 9.575, 18.575], [4.419, 6.089, 22.711], [0.283, 0.845, 23.004], [5.475, 9.534, 18.76], [9.99, 1.439, 17.14], [0.814, 4.292, 20.976], [1.391, 9.797, 20.294], [1.531, 6.056, 20.237], [9.35, 7.84, 24.524], [0.283, 0.93, 20.885], [0.286, 7.841, 22.999], [5.537, 7.839, 23.004], [2.95, 6.089, 24.1], [2.949, 2.591, 24.102], [4.099, 7.839, 24.528], [2.094, 2.786, 20.306], [2.95, 9.588, 24.102], [6.942, 2.59, 22.521], [6.906, 0.84, 24.474], [4.142, 0.566, 19.043], [8.237, 8.269, 20.122], [3.461, 10.071, 13.691], [6.066, 9.159, 16.76], [8.458, 2.799, 15.677], [0.55, 9.204, 15.954], [6.301, 6.579, 18.701], [1.657, 4.596, 18.763], [5.047, 0.671, 14.09], [4.06, 3.036, 13.628], [1.221, 6.54, 15.904], [1.342, 1.901, 16.772], [7.724, 0.12, 12.17], [8.352, 4.739, 12.589], [1.245, 1.048, 15.068], [0.892, 5.269, 10.576], [4.077, 8.551, 12.776], [3.431, 6.166, 20.071], [4.446, 5.921, 15.725], [6.254, 5.837, 15.953], [6.889, 8.526, 14.433], [10.016, 6.712, 14.768], [4.873, 3.03, 17.423]]}, "structure_after_r2SCAN": {"cell_angstrom": [10.5, 10.5, 30.0], "elements": "O O O Si O Si Si Si O O O O O O Si O Si Si O O O O O O Si O Si O O Si Si Si O Si O O O Si Si O O O O O O O O Si O O O Si O Si O O O O O O Si O Si O Si O Si O Si O Si O O O O O O O Hf O O O O O O Hf Hf Hf O Hf O Hf O O Hf O O O O O O O O O O Hf O O Hf O O O O Hf O Hf Hf O O O O Hf O Hf O O Hf O O O Hf Hf O O Hf Hf Hf Hf O Hf Hf O O Hf O Ta Hg Hg O O O O O O Ta O O O O O O Ta O Hg Hg Ta", "tags": "1010001111111110011110001100010101011111001110111010111000000010011100001121121121221222111112221212112112221122111122222121122111112122222122211111111111111111111111", "positions_angstrom": [[7.372, 8.068, 12.128], [4.009, 0.845, 6.067], [7.68, 0.939, 14.687], [4.506, 9.771, 6.182], [3.148, 3.468, 6.534], [2.521, 4.906, 7.131], [5.643, 6.07, 10.123], [9.153, 2.954, 9.546], [3.838, 7.144, 16.663], [9.715, 6.709, 11.865], [6.574, 2.738, 13.005], [9.705, 10.129, 13.737], [4.021, 6.063, 13.771], [4.383, 6.286, 11.151], [5.474, 2.085, 14.031], [4.399, 2.02, 8.427], [7.486, 9.611, 6.373], [4.3, 3.274, 9.545], [5.417, 4.506, 9.573], [4.396, 2.577, 11.013], [9.103, 2.187, 12.894], [7.993, 0.663, 6.232], [10.472, 0.589, 6.617], [8.596, 8.468, 5.959], [7.532, 9.325, 11.091], [7.067, 6.012, 10.917], [9.773, 7.464, 6.515], [3.448, 8.718, 5.471], [9.188, 4.302, 8.644], [3.34, 2.388, 12.24], [3.411, 1.947, 7.13], [8.112, 6.362, 12.192], [0.634, 7.739, 5.626], [1.38, 3.736, 10.577], [2.069, 1.305, 7.788], [1.09, 1.887, 18.585], [1.977, 6.733, 12.294], [8.573, 0.708, 13.343], [0.715, 6.664, 11.26], [7.985, 2.953, 10.657], [2.666, 6.396, 6.423], [0.243, 10.16, 9.012], [8.805, 8.934, 10.172], [10.623, 2.79, 10.228], [1.086, 3.49, 16.096], [9.349, 5.873, 6.442], [6.2, 9.66, 10.197], [0.622, 9.958, 14.486], [0.818, 7.962, 10.32], [8.902, 1.745, 8.51], [2.618, 3.491, 9.524], [9.834, 4.478, 7.156], [2.934, 0.838, 12.401], [7.954, 3.198, 12.265], [2.028, 3.328, 12.003], [1.863, 9.152, 7.311], [10.144, 7.732, 8.092], [6.03, 9.548, 5.6], [9.42, 3.087, 6.351], [0.948, 4.583, 7.305], [9.185, 1.55, 6.91], [3.348, 5.159, 8.488], [3.588, 6.858, 12.417], [7.209, 9.273, 7.936], [2.166, 7.961, 6.197], [5.65, 2.533, 15.589], [10.206, 8.695, 9.406], [8.125, 6.683, 13.896], [1.078, 0.036, 7.672], [4.611, 9.432, 7.78], [5.838, 8.989, 8.734], [5.655, 7.423, 9.123], [2.737, 0.706, 20.378], [5.728, 4.147, 20.684], [1.54, 4.28, 24.278], [8.481, 2.906, 19.266], [10.312, 9.71, 18.73], [3.979, 0.77, 24.328], [9.554, 1.243, 18.961], [9.03, 4.478, 16.351], [1.575, 2.533, 22.322], [1.042, 7.066, 18.167], [1.539, 0.779, 24.275], [6.791, 7.774, 24.279], [7.856, 0.52, 19.737], [5.416, 4.274, 22.805], [0.168, 4.276, 22.803], [8.084, 6.023, 23.903], [3.259, 1.446, 17.045], [5.279, 6.036, 20.135], [5.782, 1.478, 18.185], [9.511, 7.842, 18.647], [8.322, 7.508, 17.031], [3.981, 4.272, 24.329], [5.416, 0.772, 22.806], [9.229, 0.775, 24.331], [3.305, 9.385, 15.412], [1.577, 9.524, 22.321], [6.239, 3.932, 18.001], [9.232, 4.274, 24.328], [0.511, 7.809, 20.574], [3.782, 2.777, 19.118], [9.548, 2.527, 22.513], [3.738, 4.316, 16.459], [1.616, 9.308, 13.402], [8.083, 9.522, 23.904], [9.553, 9.528, 22.515], [4.3, 2.522, 22.515], [6.694, 9.436, 20.232], [5.449, 0.743, 20.622], [6.826, 6.025, 22.32], [9.551, 6.025, 22.509], [5.426, 7.891, 20.792], [0.435, 5.142, 17.18], [9.397, 5.75, 18.544], [7.579, 5.576, 17.435], [8.082, 2.524, 23.906], [4.301, 9.521, 22.513], [6.827, 9.519, 22.322], [6.791, 4.276, 24.276], [1.541, 7.773, 24.272], [6.679, 2.439, 19.911], [1.577, 6.021, 22.316], [2.138, 8.257, 16.797], [2.563, 9.452, 18.445], [4.301, 6.022, 22.512], [0.165, 0.778, 22.805], [5.412, 9.43, 18.609], [9.936, 1.31, 16.923], [0.705, 4.216, 20.775], [1.305, 9.731, 20.131], [1.453, 5.976, 20.064], [9.233, 7.772, 24.325], [0.186, 0.871, 20.682], [0.168, 7.774, 22.8], [5.419, 7.772, 22.806], [2.832, 6.022, 23.901], [2.831, 2.524, 23.904], [3.981, 7.772, 24.329], [1.997, 2.712, 20.127], [2.832, 9.521, 23.903], [6.825, 2.523, 22.323], [6.788, 0.773, 24.276], [4.074, 0.46, 18.898], [8.154, 8.185, 19.94], [3.455, 9.901, 13.608], [6.225, 8.89, 16.764], [8.411, 2.676, 15.607], [0.551, 9.061, 15.833], [6.237, 6.487, 18.545], [1.595, 4.498, 18.589], [5.094, 0.496, 13.884], [4.087, 2.863, 13.599], [1.231, 6.405, 15.727], [1.303, 1.787, 16.605], [7.766, 0.1, 12.071], [8.331, 4.711, 12.584], [1.28, 0.897, 14.903], [0.902, 5.262, 10.486], [4.089, 8.405, 12.656], [3.352, 6.076, 19.885], [4.431, 5.792, 15.592], [6.239, 5.74, 15.808], [6.933, 8.588, 14.29], [9.993, 6.644, 14.678], [4.81, 2.906, 17.309]]}, "run_times": ["melt and quench of 2 cells with the learned potential PET-MAD, 64 runs (166 atoms): 2,967 to 5,848 s each on 4 vCPUs (AMD EPYC, Intel Xeon).", "r²SCAN relaxation, 120 runs (166 atoms): 178 to 1,209 s each on 16 vCPUs (AMD EPYC, Intel Xeon).", "HSE06 single point, 3 runs (166 atoms): 631 to 930 s each on 16 vCPUs (AMD EPYC, Intel Xeon)."]}